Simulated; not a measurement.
{"formula": "SrCa5O6", "space_group": "C2/m", "property": "point defect", "of": {"defect": "Li on Sr's site"}, "method": {"name": "r²SCAN supercell at one k-point, searched from several starting structures in PBEsol, corrected for its size, and set against HSE06's band edges", "program": "VASP 6.6.1, with our DFT code for the band edges and the permittivity, and pydefect 0.10.1 for the correction", "known_error": "Twenty-four acceptors' levels were 0.26 eV from measured ones on average, and mostly too deep, and localised holes were up to 0.8 eV too deep; formation energies were 0.5 eV off for Schottky and Frenkel pairs, nearly all in halides, and a like calculation of neutral oxygen vacancies was 0.8 eV off."}, "notes": ["Charges from +3 to −1 were calculated, in a supercell of 60 atoms whose images lie 9.7 Å apart. There, at one mean-value k-point, away from Γ, VASP relaxed 19 defect structures with PBEsol, and then, with r²SCAN, the best at each charge that the defect held. A relaxation stops, often at its first step in the second functional, once it is predicted to gain under 4 meV more in the first or 8 meV in the second, and that gain is counted. One that runs out of steps may have up to 50 meV left. The size correction (after Kumagai and Oba) uses a static permittivity of 15.3 to 15.6 by axis.", "The remaining notes are on the crystal's structure and ground state.", "The gap in r²SCAN is typically 20 to 30% too narrow, by our tests."], "caution": "Some of these results are doubtful; see the notes after them.", "structure": {"cell": {"a": 5.954, "b": 10.314, "c": 5.949, "beta": 109.48}, "sites": [["Sr", "2a", 0, 0, 0], ["Ca", "2d", 0, 0.5, 0.5], ["Ca", "4g", 0, 0.3334, 0], ["Ca", "4h", 0, 0.1683, 0.5], ["O", "4i", 0.2582, 0, 0.7435], ["O", "8j", 0.2433, 0.3281, 0.7462]], "relaxed_in": "r²SCAN", "starting_structure": "a calculated one from the Alexandria database"}, "values": {"host_band_gap_eV": 5.19, "stable_charges": null, "transition_levels": [{"charges": "+2/+1", "above_valence_band_eV": null, "below_conduction_band_eV": null}, {"charges": "+1/0", "above_valence_band_eV": null, "below_conduction_band_eV": null}, {"charges": "0/-1", "above_valence_band_eV": 0.92, "below_conduction_band_eV": 4.28, "kind": "hole localised at the defect"}], "formation_energy_with_fermi_level_at_valence_band_top_eV": {"+2": 1.38, "+1": null, "0": 1.49, "-1": 2.4}, "formation_energy_with_fermi_level_in_mid_gap_eV": -0.19, "growth_for_these_energies": {"favours_the_defect": "most", "chemical_potentials_from_elements_at_0_K_eV": {"Li": -2.42, "Sr": -4.85}, "in_equilibrium_with": ["the phases into which the crystal would decompose, in its place", "O₂ gas at 1000 K and 1 bar", "solid SrO from the Materials Project", "solid Li₂O from the Materials Project"]}, "unpaired_electrons": {"+2": 1, "+1": 0, "0": 1, "-1": 0}, "capture_of_a_carrier": {"charge_before": 0, "captures": "electron", "zero_phonon_line_eV": 4.28, "relaxation_energy_eV": 0.97, "mean_phonon_energy_meV": 50, "huang_rhys_factor": 19.3, "classical_barrier_to_nonradiative_capture_eV": 2.82, "emission_peak_if_radiative_eV": 3.31, "emission_width_at_300_K_eV": 0.6}}, "ground_state": {"method": "r²SCAN", "program": "our DFT code", "energy_above_hull_meV_per_atom": 19, "magnetic_order": "none"}, "notes_on_the_results": {"notes": ["Aligned by the mean electrostatic potential, HSE06's valence-band top lies 0.73 eV below r²SCAN's, and its conduction-band bottom 0.38 eV above r²SCAN's, whose gap is 4.09 eV with the supercell's settings. Unless it is said below, a deep level stays put while those edges move, so its depth changes by that edge's shift.", "The charges' crossing (+2/−1) lies 0.34 eV above the valence-band top. At the level (0/−1) the hole is localised on a single O (one with 5 Ca neighbours). Its energy is taken from the orbital that it empties, in the distorted cell with that orbital filled, since r²SCAN would spread it out, and moves with the valence-band top from r²SCAN to HSE06.", "At a charge of −1, it has 3 O at 2.20 Å, where Sr had 6 O at 2.50 Å (of which 3 O are now 2.81 Å away), and lies 0.4 Å off the site. At a charge of +2, with one unpaired electron and 74% of the atoms' spin on three O, it has 4 O at 1.91 to 2.41 Å, where Sr had 6 O at 2.50 Å (of which 2 O are now 2.78 to 2.89 Å away), and lies 0.6 Å off the site, and one O atom has moved 2.2 Å off its site, and two O have formed a bond of 1.44 Å. At a charge of 0 the defect has the localised hole. 77% of its orbital is on one O. The O's 5 bonds to Ca, of 2.32 to 2.38 Å, lengthen by 0.10 Å. Farther out, one Li at 2.80 Å moves most, by 0.35 Å.", "These energies put the crystal 19 meV per atom above its competing phases of other formulas, which is within the functional's error, so it is taken as level with them, which narrows the chemical potentials' range or fixes them.", "At a charge of 0 the defect can capture an electron from the conduction-band bottom, which frees 4.28 eV. The atoms then move, by 2.0 amu^½ Å in mass-weighted distance, and give 0.97 eV to phonons, so the emission peaks at 3.31 eV. Of that relaxation, 0.43 eV is the correction for the cell's size, mostly for the ions' polarisation beyond it. The motion and its forces are only those within the cell. By the forces that set off that motion, the phonons' mean energy is 50 meV, and so the Huang–Rhys factor is 19. That makes the band 0.52 eV wide at half its height in the cold, and 0.60 eV at 300 K. The two states' parabolas cross 2.8 eV up, which is the classical barrier to capture without light. Any error in HSE06's gap passes into these energies. Stiff modes rule the phonons' mean energy, so the Huang–Rhys factor is a lower bound. In our tests in GaN, this method's emission peaks were 0.15 to 0.9 eV too low.", "The closed shell at a charge of +1 came out unstable beside a stable open one, from whose structure it wasn't started. So a lower form or spin of it may have been missed, and its energy and levels aren't settled. By this method a hole also traps itself in the perfect crystal, by 0.29 eV, so no more than the rest of its depth binds it to the defect.", "These numbers aren't settled, and are only for information. The charges that came out stable are +2, 0 and −1. With the Fermi level at the valence-band top, the formation energy came out at 2.01 eV at a charge of +1. Counted from the valence-band top, the runs put the level (+2/0) at 0.05 eV.", "O₂ is taken as no richer than at 1000 K and 1 bar, and all else is at 0 K. With the Fermi level less than 2.79 eV below the conduction-band bottom its energy is below zero, so it would form until it had pushed the Fermi level back.", "Its structure at a charge of +1 isn't described here, and may differ by bonds that are broken or made. Only the nearest neighbours are listed, so longer bonds may be left out. HSE06 often makes so wide a gap too narrow, by a few tenths of an eV or, in the widest, by over 2 eV, so levels may lie further from one edge or both than is given, and one just inside the true gap may be missed. The edges' error also passes into the formation energies of charged states, and of those with a shallow or localised carrier."]}, "run_times": {"this_property": ["Our DFT code, r²SCAN single point (12 atoms, 60 k-points): 9 s on 4 vCPUs (AMD EPYC).", "Our DFT code, HSE06 single point with band energies (12 atoms, 36 k-points, bands at 1 k-point): 34 s on 16 vCPUs (AMD EPYC).", "Our DFT code, r²SCAN single point with band energies (12 atoms, 5×5×5 k-mesh, bands at 4 k-points): 13 s on 4 vCPUs (AMD EPYC).", "Our DFT code, r²SCAN DFPT Γ-point phonons, permittivity and Born charges with their ground state (12 atoms, 60 k-points, further k-points of its own for the field's response): 26 s on 16 vCPUs (AMD EPYC).", "pydefect, finite-size charge corrections, 25 runs: 2 to 4 s each on 4 vCPUs (AMD EPYC), summing to 72 s.", "Its runs, timed or not, include those on the perfect crystal, and any on an element, but not those behind its hull of competing phases."]}}